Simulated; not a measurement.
{"formula": "La2SeSF2", "space_group": "P4mm", "property": "phonon spectrum", "method": {"name": "harmonic phonons by finite displacements in r²SCAN", "program": "The DFT code for the forces and phonopy 4.13 for the interpolation, with our own scripts for the force constants and sums", "known_error": "In our tests of r²SCAN on insulators without moments, the highest optical frequency at Γ, without any longitudinal shift, was typically 1.3% from the measured one (91 crystals) and the entropy at 298 K 1.2% (62), with nine in ten within about 6 and 4%, but one soft polar mode was 30% too low."}, "notes": ["The force constants are from frozen waves at 7 distinct wavevectors, on a superlattice that is at least 11 Å across.", "The LO–TO splitting is from Born charges and ε∞ found by perturbation theory with r²SCAN.", "The optical frequencies at Γ are without the shift of the longitudinal modes.", "The sums over the modes are given whether or not the crystal survives to each temperature, and leave out anharmonicity and thermal expansion.", "An instability between the calculated wavevectors could be missed, as could a weak one to a uniform strain.", "The Debye temperature is that of a Debye spectrum with the same mean frequency, and can lie far from the usual one, which rests on the sound waves.", "The dispersion's lines are in the reciprocal axes of the conventional cell, and run from Γ up to the wave that doubles the primitive cell. A point with * is interpolated, which is least sure for the lowest branches, and can make a real mode imaginary. At ζ = 0 the longitudinal modes have their shift for that direction.", "The remaining notes are on the crystal's structure and ground state.", "The gap in r²SCAN is typically 20 to 30% too narrow, by our tests."], "values": {"has_imaginary_modes": false, "highest_frequency_cm-1": 389, "optical_frequencies_at_gamma_cm-1": [84, 84, 142, 156, 156, 160, 184, 184, 200, 200, 202, 244, 265, 265, 318], "highest_longitudinal_frequency_at_gamma_cm-1": 387, "frequencies_at_zone_boundary_cm-1": {"Z": [53, 53, 66, 66, 98, 104, 155, 155, 182, 182, 186, 202, 202, 245, 259, 265, 265, 389], "R": [76, 77, 83, 103, 133, 141, 141, 168, 178, 183, 192, 211, 234, 240, 261, 266, 283, 297], "X": [81, 92, 101, 102, 136, 143, 148, 151, 170, 186, 197, 209, 234, 239, 262, 265, 279, 301], "M": [82, 92, 100, 100, 134, 134, 158, 163, 163, 180, 183, 199, 202, 202, 264, 264, 299, 303], "A": [83, 83, 106, 106, 135, 135, 155, 167, 167, 178, 180, 183, 198, 198, 264, 264, 292, 309]}, "dispersion_cm-1": {"(ζ, 0, 0)": {"ζ = 0": [0, 0, 0, 84, 85, 142, 156, 160, 166, 184, 199, 200, 202, 244, 264, 265, 301, 318], "ζ = 1/8*": [26, 29, 51, 85, 98, 140, 154, 156, 168, 184, 188, 203, 212, 246, 263, 264, 297, 316], "ζ = 1/4*": [52, 55, 90, 97, 118, 138, 150, 152, 169, 184, 185, 211, 216, 251, 258, 265, 288, 311], "ζ = 3/8*": [74, 76, 97, 113, 129, 142, 145, 152, 170, 186, 189, 213, 223, 249, 258, 267, 280, 304], "ζ = 1/2": [81, 92, 101, 102, 136, 143, 148, 151, 170, 186, 197, 209, 234, 239, 262, 265, 279, 301]}, "(ζ, ζ, 0)": {"ζ = 0": [0, 0, 0, 84, 85, 142, 156, 160, 166, 184, 199, 200, 202, 244, 264, 265, 301, 318], "ζ = 1/8*": [36, 38, 72, 95, 101, 138, 154, 156, 166, 185, 186, 200, 218, 248, 256, 270, 292, 314], "ζ = 1/4*": [66, 70, 111, 116, 126, 127, 152, 156, 157, 184, 185, 200, 225, 230, 256, 278, 285, 303], "ζ = 3/8*": [80, 92, 98, 116, 130, 138, 147, 160, 165, 183, 191, 196, 203, 212, 262, 271, 296, 298], "ζ = 1/2": [82, 92, 100, 100, 134, 134, 158, 163, 163, 180, 183, 199, 202, 202, 264, 264, 299, 303]}, "(0, 0, ζ)": {"ζ = 0": [0, 0, 0, 84, 84, 153, 156, 156, 181, 184, 184, 200, 200, 244, 257, 265, 265, 387], "ζ = 1/8*": [16, 16, 28, 82, 82, 148, 156, 156, 183, 183, 183, 201, 201, 244, 257, 265, 265, 387], "ζ = 1/4*": [32, 32, 54, 78, 78, 136, 155, 155, 183, 183, 185, 201, 201, 244, 258, 265, 265, 388], "ζ = 3/8*": [45, 45, 71, 71, 79, 120, 155, 155, 183, 183, 186, 202, 202, 245, 259, 265, 265, 388], "ζ = 1/2": [53, 53, 66, 66, 98, 104, 155, 155, 182, 182, 186, 202, 202, 245, 259, 265, 265, 389]}}, "density_of_states": {"bin_width_cm-1": 20, "percent_of_modes": [0, 1, 2, 6, 9, 6, 6, 14, 6, 13, 10, 3, 5, 9, 6, 3, 1, 0, 0, 0]}, "mean_frequency_cm-1": 179, "mean_frequency_by_element_cm-1": {"La": 119, "Se": 147, "S": 207, "F": 241}, "debye_temperature_of_the_mean_frequency_K": 343, "widest_gap_cm-1": 0, "zero_point_energy_meV_per_atom": 33.3, "vibrational_free_energy_meV_per_atom": {"50 K": 33, "100 K": 30, "200 K": 12, "298 K": -16, "600 K": -145, "1000 K": -374}, "vibrational_entropy_J_per_K_mol_atoms": {"50 K": 2.8, "100 K": 10.0, "200 K": 22.9, "298 K": 31.8, "600 K": 48.6, "1000 K": 61.2}, "isochoric_heat_capacity_J_per_K_mol_atoms": {"50 K": 6.2, "100 K": 14.9, "200 K": 21.5, "298 K": 23.3, "600 K": 24.5, "1000 K": 24.8}, "isochoric_specific_heat_at_298_K_J_per_g_K": 0.327, "mean_on_site_force_constant_N_per_m": {"La": 135, "Se": 110, "S": 86, "F": 68}, "rms_displacement_along_one_axis_at_298_K_Å": {"La": 0.079, "Se": 0.082, "S": 0.089, "F": 0.1}, "rms_displacement_along_one_axis_at_0_K_Å": {"La": 0.035, "Se": 0.04, "S": 0.053, "F": 0.063}, "rms_displacement_by_axis_at_298_K_Å": {"La": {"c": 0.086, "perpendicular to c": 0.075}, "Se": {"c": 0.086, "perpendicular to c": 0.08}, "S": {"c": 0.092, "perpendicular to c": 0.087}, "F": {"c": 0.096, "perpendicular to c": 0.102}}}, "structure": {"cell": {"a": 4.106, "c": 7.08}, "sites": [["La", "1a", 0, 0, 0], ["La", "1b", 0.5, 0.5, 0.4475], ["Se", "1a", 0, 0, 0.5746], ["S", "1b", 0.5, 0.5, 0.8783], ["F", "2c", 0.5, 0, 0.2232]], "relaxed_in": "r²SCAN", "starting_structure": "a calculated one from the Open Quantum Materials Database"}, "ground_state": {"method": "r²SCAN", "program": "dft", "energy_above_hull_meV_per_atom": 14, "magnetic_order": "none"}, "notes_on_the_results": {"notes": ["The zone's boundary is listed only where a wave doubles the cell. The softest mode there has 73% of its kinetic energy on La and 18% on Se, and moves the atoms mostly perpendicular to c. La moves furthest.", "The spectrum has no gap wider than 6 cm⁻¹."]}, "run_times": {"this_property": ["r²SCAN single point, 11 runs (6 atoms, 256 k-points): 13 to 31 s each on 4 vCPUs (AMD EPYC), summing to 5.1 min.", "r²SCAN single point, 34 runs: from 10 s (12 atoms, 128 k-points) to 37 s (24 atoms, 64 k-points) on 16 vCPUs, summing to 11 min.", "r²SCAN DFPT permittivity and Born charges with their ground state (6 atoms, 128 k-points, further k-points of its own for the field's response): 41 s on 4 vCPUs (AMD EPYC).", "phonopy, phonon spectrum and thermal properties from given force constants (6 atoms): 2 s on 4 vCPUs (AMD EPYC).", "phonopy, phonon density of states from given force constants (6 atoms): 1 s on 4 vCPUs (AMD EPYC).", "phonopy, phonon dispersion from given force constants (6 atoms): 1 s on 4 vCPUs (AMD EPYC).", "Together these used 3.2 vCPU-hours."]}}